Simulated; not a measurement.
{"formula": "GdOBr", "space_group": "P4/nmm", "property": "Mössbauer parameters", "of": {"nucleus": "155Gd"}, "method": {"name": "r²SCAN+rVV10", "program": "dft", "known_error": "In our tests its isomer shifts missed 17 measured ones by 0.02 mm/s on average, of a range of 0.7."}, "notes": ["The parameters are for atoms at rest. Velocities are for the γ ray of 86.5 keV. The coupling is eQVzz, for the ground level's tabulated quadrupole moment Q of +1270 mb (Stone, IAEA, INDC(NDS)-0833, 2021).", "The isomer shift is against a source in SmPd₃, from the density at the nucleus by a straight line that is fitted to the measured shifts of 17 sites. Thirteen of those sites are in closely related silicides, and none is in an oxide. In our tests on three metals, Vzz was 0.4 to 1.6 times the measured one.", "Spin–orbit coupling is left out, which can move the gradients at and beside Gd. In our tests it moved some heavy elements' by next to nothing, and Bi's in Bi₂Se₃ by over half.", "The gradients are those of the magnetic state, whose order, uneven filling of the orbitals or slight distortion can give a site a gradient or an asymmetry that the structure's symmetry forbids.", "The remaining notes are on the crystal's structure and ground state.", "The gap in r²SCAN+rVV10 is typically 20 to 30% too narrow, by our tests.", "r²SCAN+rVV10 can choose the wrong magnetic order, or give one to a crystal that really has none."], "structure": {"origin_choice": 2, "cell": {"a": 3.883, "c": 8.094}, "sites": [["Gd", "2c", 0.25, 0.25, 0.1434], ["O", "2a", 0.75, 0.25, 0], ["Br", "2c", 0.25, 0.25, 0.6596]], "relaxed_in": "r²SCAN+rVV10", "starting_structure": "a calculated one from the Materials Project"}, "values": {"sites": {"Gd": {"isomer_shift_mm_per_s": 0.52, "quadrupole_coupling_mm_per_s": 6.49, "Vzz_1e21_V_per_m2": 14.7, "asymmetry": 0, "Vzz_axis": "along c"}}}, "ground_state": {"method": "r²SCAN+rVV10", "program": "dft", "energy_above_hull_meV_per_atom": 0, "magnetic_order": "antiferromagnetic"}, "notes_on_the_results": {"notes": ["No hyperfine field is given, since in our tests at Eu and Gd its contact part was 3 to 8 times the whole measured field."]}, "run_times": {"this_property": ["r²SCAN+rVV10 single point with electric field gradients (6 atoms, 294 k-points, spin-polarised): 41 s on 4 vCPUs (AMD EPYC)."]}}